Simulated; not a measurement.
{"material": "PdCu₃ on β-Ga₂O₃(100)", "family": "contacts to zinc oxide and gallium oxide", "design": {"semiconductor": "beta-Ga2O3", "face": "(100)", "contact": "PdCu3"}, "name": "PdCu₃ on β-Ga₂O₃(100)", "semiconductor": "beta-Ga2O3", "semiconductor_face": "(100)", "contact": "PdCu3", "contact_structure": "relaxed from COD 5910109", "contact_space_group": "Pm-3m", "spin": "none, so any magnetic order is left out", "terminating_element": null, "segregated_element": null, "method": "Periodic cells of alternating semiconductor and contact, each with two interfaces and its own orientation of the contact, which takes the strain. The learned potential PET-MAD chose each cell's endings and arrangement. The DFT code then relaxed all but the semiconductor's middle in r²SCAN (PAW, 480 eV). A barrier joins r²SCAN's Fermi level to the bulk's HSE06 band edges through the electrostatic potential in that middle. It and the interface energy are means of the cell's two interfaces. The interface energy is against the bulk semiconductor and the strained contact, whose strain energy is the learned potential's, at the chemical potentials given, and against the pure element for any added atoms. A relaxation has settled once its forces are under 0.12 eV/Å and the next step promises under 0.03 eV, or once they are under 0.35 eV/Å and two steps have gained under 0.03 eV.", "check_against_measurements": {"summary": "This method failed its comparison with measurements on such contacts. Against published electron barriers of 28 contacts on ZnO and β-Ga₂O₃, it was 0.57 eV off (root mean square), and 0.28 eV too low on average. The difference between two contacts was 0.75 eV off, which is worse than the 0.25 eV of predicting none, as it makes barriers vary with the metal far more than measured ones do. Compounds and interface energies are unchecked. That comparison came before the search was made to favour stoichiometric faces, and a rerun of most of its cases was still worse than predicting none. The calculated gaps of ZnO and β-Ga₂O₃ are only 2.50 and 4.19 eV, against a measured 3.35 (as quoted in Allen's thesis, University of Canterbury, 2008) and 4.88 (as quoted by Mock et al., Physical Review B 96, 245205, 2017), so hole barriers are probably too low. So these values are this method's, and aren't known to be a real contact's.", "properties": {}}, "notes": ["with one cell, the barrier is that of the arrangement found, and another search could give a different one", "every interface is clean and at 0 K; the search lets the outer 3 to 4 Å of each crystal mix, which for a reactive metal can take up most or all of the contact, as that may be only 11 Å thick", "the search is short and can miss the lowest arrangement, and the barriers have no image lowering or band bending", "the k-mesh is shifted to leave out the zone's centre, so states at a band's very edge aren't sampled; a negative barrier means that the Fermi level lies in the band, and its size is rough"], "caution": "Some of these results are doubtful; see the notes after them.", "electron_barrier_eV": 1.13, "hole_barrier_eV": 3.06, "hse06_band_gap_eV": 4.19, "interface_energy_J_per_m2": 1.69, "values_are": "means over the cells", "cells_without_a_result": 0, "barrier_standard_error_eV": 0.45, "barrier_standard_error_is": "from the difference between a cell's two interfaces", "chemical_potentials_against_the_elements_eV": {"Ga": -2.61, "O": -1.74, "Pd": -0.2, "Cu": -0.07}, "cells": [{"contact_face": "(100)", "contact_strains_percent": [4.6, 0.0], "area_angstrom2": 70.6, "formula": "Cu60Ga62O96Pd20", "electron_barrier_eV": 1.13, "hole_barrier_eV": 3.06, "interface_energy_J_per_m2": 1.69, "rough_electron_barriers_at_the_semiconductors_upper_and_lower_faces_from_the_field_in_its_middle_eV": [1.58, 0.68], "k_mesh": [4, 4, 1], "largest_force_eV_per_angstrom": 0.092, "relaxation_settled": true, "thickest_mixed_layer_angstrom": 0.0, "contact_atoms": 80, "contact_atoms_over_3.6_angstrom_from_the_semiconductors": 60, "structure_from_the_learned_potential": {"lattice_angstrom": [[6.077, 5.808, 0.0], [-6.077, 5.808, 0.0], [2.143, -2.672, 38.605]], "species": ["Pd", "Pd", "Cu", "Cu", "Pd", "Cu", "Cu", "Pd", "Pd", "Cu", "Cu", "Cu", "Cu", "Cu", "Cu", "Cu", "Cu", "Cu", "Cu", "Cu", "O", "O", "O", "O", "O", "O", "O", "O", "Ga", "Ga", "Ga", "Ga", "Ga", "Ga", "Ga", "O", "O", "O", "O", "O", "O", "O", "O", "Ga", "Ga", "Ga", "Ga", "Ga", "Ga", "Ga", "Ga", "O", "O", "O", "O", "O", "O", "O", "O", "O", "O", "O", "O", "O", "O", "O", "O", "Ga", "Ga", "Ga", "Ga", "Ga", "Ga", "Ga", "Ga", "O", "O", "O", "O", "O", "O", "O", "O", "Ga", "Ga", "Ga", "Ga", "Ga", "Ga", "Ga", "Ga", "O", "O", "O", "O", "O", "O", "O", "O", "O", "O", "O", "O", "O", "O", "O", "O", "Ga", "Ga", "Ga", "Ga", "Ga", "Ga", "Ga", "Ga", "O", "O", "O", "O", "O", "O", "O", "O", "Ga", "Ga", "Ga", "Ga", "Ga", "Ga", "Ga", "Ga", "O", "O", "O", "O", "O", "O", "O", "O", "O", "O", "O", "O", "O", "O", "O", "O", "Ga", "Ga", "Ga", "Ga", "Ga", "Ga", "Ga", "Ga", "O", "O", "O", "O", "O", "O", "O", "O", "Ga", "Ga", "Ga", "Ga", "Ga", "Ga", "Ga", "O", "O", "O", "O", "O", "O", "O", "O", "Cu", "Cu", "Pd", "Pd", "Pd", "Cu", "Cu", "Pd", "Pd", "Cu", "Cu", "Cu", "Cu", "Cu", "Cu", "Cu", "Cu", "Cu", "Cu", "Cu", "Pd", "Cu", "Pd", "Cu", "Pd", "Cu", "Pd", "Cu", "Pd", "Cu", "Cu", "Cu", "Cu", "Cu", "Cu", "Cu", "Cu", "Cu", "Cu", "Cu", "Pd", "Cu", "Pd", "Cu", "Pd", "Cu", "Pd", "Cu", "Pd", "Cu", "Cu", "Cu", "Cu", "Cu", "Cu", "Cu", "Cu", "Cu", "Cu", "Cu"], "cartesian_positions_angstrom": [[4.92, 5.296, -14.881], [1.166, 6.42, -14.875], [3.654, 7.621, -14.856], [2.434, 4.102, -14.848], [0.006, 2.956, -14.84], [-4.856, 6.421, -14.826], [-1.209, 5.298, -14.822], [-3.634, 4.107, -14.814], [-2.426, 7.619, -14.808], [0.005, 8.765, -14.813], [3.045, 5.866, -13.169], [1.799, 8.098, -13.106], [1.769, 2.282, -13.08], [-1.762, 3.624, -13.075], [-1.786, 9.443, -13.094], [-3.027, 5.859, -13.023], [-0.7, 1.198, -13.07], [0.714, 4.71, -13.06], [-0.612, 7.045, -13.013], [0.63, 10.482, -13.016], [-1.716, 7.026, -11.314], [-4.374, 4.656, -11.296], [1.952, 7.41, -11.253], [4.138, 4.277, -11.229], [-1.033, 1.378, -11.179], [1.039, 4.507, -11.168], [1.657, 1.879, -10.995], [-1.657, 4.009, -10.973], [0.0, 2.942, -10.709], [-2.708, 8.499, -10.662], [-3.369, 3.188, -10.659], [1.51, 5.98, -10.113], [4.571, 5.723, -10.108], [-4.573, 6.018, -10.057], [-1.504, 5.684, -10.047], [3.04, 5.868, -9.076], [0.002, 5.902, -9.038], [0.002, 0.026, -9.031], [-3.041, 5.867, -9.031], [0.002, 8.728, -8.897], [0.004, 2.906, -8.844], [2.98, 8.729, -8.85], [-2.982, 8.716, -8.847], [-1.546, 2.933, -7.818], [1.549, 2.952, -7.81], [-1.428, 8.749, -7.809], [1.43, 8.761, -7.805], [3.04, 5.771, -7.07], [0.003, 5.782, -7.056], [0.001, 11.554, -7.049], [-3.039, 5.764, -7.043], [-1.515, 4.566, -7.027], [1.525, 4.57, -7.002], [4.549, 4.572, -6.977], [-4.548, 4.566, -6.944], [-4.554, 7.157, -6.9], [4.55, 7.154, -6.897], [1.527, 7.146, -6.88], [-1.523, 7.145, -6.868], [-3.038, 5.965, -5.054], [-0.001, 0.162, -5.059], [0.001, 5.958, -5.062], [3.041, 5.965, -5.059], [-3.038, 8.578, -4.931], [0.0, 2.77, -4.931], [0.0, 8.578, -4.931], [3.038, 8.578, -4.931], [-1.519, 7.369, -4.864], [1.519, 1.561, -4.864], [1.519, 7.369, -4.864], [-1.519, 1.561, -4.864], [-3.038, 4.38, -4.054], [0.0, 10.188, -4.054], [0.0, 4.38, -4.054], [3.038, 4.38, -4.054], [-1.519, 4.423, -3.02], [-4.557, 4.423, -3.02], [1.519, 4.423, -3.02], [4.557, 4.423, -3.02], [-1.519, 7.234, -2.931], [-4.557, 7.234, -2.931], [1.519, 7.234, -2.931], [4.557, 7.234, -2.931], [0.0, 7.276, -1.897], [-3.038, 7.276, -1.897], [3.038, 7.276, -1.897], [0.0, 1.469, -1.897], [-1.519, 4.288, -1.087], [1.519, 10.096, -1.087], [1.519, 4.288, -1.087], [-1.519, 10.096, -1.087], [0.0, 3.079, -1.02], [-3.038, 3.079, -1.02], [3.038, 3.079, -1.02], [0.0, 8.886, -1.02], [0.0, 5.69, -0.913], [-3.038, 5.69, -0.913], [3.038, 5.69, -0.913], [0.0, 11.498, -0.913], [-1.519, 4.504, 0.913], [-4.557, 4.504, 0.913], [1.519, 4.504, 0.913], [4.557, 4.504, 0.913], [-1.519, 7.116, 1.02], [-4.557, 7.116, 1.02], [1.519, 7.116, 1.02], [4.557, 7.116, 1.02], [0.0, 5.907, 1.087], [-3.038, 5.907, 1.087], [3.038, 5.907, 1.087], [0.0, 0.099, 1.087], [-1.519, 2.918, 1.897], [1.519, 8.726, 1.897], [1.519, 2.918, 1.897], [-1.519, 8.726, 1.897], [0.0, 2.961, 2.931], [-3.038, 2.961, 2.931], [3.038, 2.961, 2.931], [0.0, 8.769, 2.931], [0.0, 5.772, 3.02], [-3.038, 5.772, 3.02], [3.038, 5.772, 3.02], [0.0, 11.58, 3.02], [1.519, 5.814, 4.054], [-1.519, 5.814, 4.054], [4.557, 5.814, 4.054], [-4.557, 5.814, 4.054], [0.0, 2.826, 4.864], [3.038, 8.634, 4.864], [-3.038, 8.634, 4.864], [0.0, 8.634, 4.864], [1.519, 1.616, 4.931], [-1.519, 1.616, 4.931], [-1.519, 7.424, 4.931], [1.519, 7.424, 4.931], [1.521, 4.228, 5.044], [-1.519, 4.23, 5.048], [-1.52, 10.036, 5.051], [1.518, 10.036, 5.041], [-3.044, 3.045, 6.868], [0.01, 3.044, 6.873], [-0.003, 8.853, 6.876], [3.037, 3.045, 6.877], [0.005, 11.447, 6.961], [3.025, 5.638, 6.968], [-0.003, 5.629, 6.975], [-3.03, 5.629, 6.981], [-4.559, 4.438, 7.03], [1.518, 4.433, 7.048], [4.552, 4.462, 7.055], [-1.516, 4.409, 7.06], [0.027, 7.251, 7.792], [-3.062, 7.255, 7.796], [3.112, 7.255, 7.848], [-0.072, 1.444, 7.85], [-1.516, 7.296, 8.804], [1.543, 7.279, 8.859], [-4.58, 7.27, 8.86], [4.558, 7.297, 8.896], [1.517, 10.126, 8.977], [1.519, 4.319, 9.012], [-1.51, 4.295, 9.053], [4.546, 4.383, 9.053], [-3.054, 4.338, 10.036], [0.014, 10.15, 10.039], [0.016, 4.272, 10.082], [3.019, 4.409, 10.083], [-1.519, 7.251, 10.675], [1.574, 7.299, 10.721], [-4.615, 7.202, 10.722], [-3.017, 6.018, 10.923], [-0.023, 8.483, 10.949], [-0.103, 5.929, 10.996], [-2.932, 8.572, 11.017], [2.7, 5.852, 11.226], [0.339, 2.841, 11.242], [-5.785, 5.71, 11.255], [2.746, 8.792, 11.269], [-2.779, 3.696, 13.038], [-0.223, 10.819, 13.038], [4.577, 7.258, 13.02], [-0.358, 5.032, 13.102], [3.432, 3.673, 13.104], [2.186, 5.996, 13.113], [0.89, 2.71, 13.12], [-3.817, 6.12, 13.138], [0.817, 8.396, 13.138], [-1.502, 7.256, 13.547], [3.989, 5.516, 14.814], [-0.916, 3.191, 14.817], [2.744, 7.818, 14.826], [0.33, 0.888, 14.826], [1.537, 10.162, 14.853], [1.537, 4.354, 14.865], [0.44, 6.639, 14.916], [-3.441, 7.875, 14.918], [-0.846, 9.151, 14.918], [-2.155, 5.362, 14.92], [-3.943, 6.085, 16.642], [-1.499, 7.259, 16.576], [0.944, 8.428, 16.64], [-2.73, 3.736, 16.688], [-0.288, 4.914, 16.635], [2.169, 6.097, 16.668], [4.577, 7.255, 16.62], [0.908, 2.61, 16.667], [3.369, 3.796, 16.634], [-0.27, 10.775, 16.687], [-3.311, 7.846, 18.405], [-2.103, 5.527, 18.405], [1.535, 10.155, 18.438], [2.754, 7.822, 18.439], [0.315, 6.675, 18.408], [1.541, 4.353, 18.423], [-0.9, 3.185, 18.426], [0.323, 0.878, 18.434], [3.977, 5.518, 18.434], [-0.894, 8.987, 18.415], [-3.922, 6.102, 20.19], [-1.498, 7.255, 20.203], [0.927, 8.407, 20.212], [-2.711, 3.773, 20.195], [-0.29, 4.933, 20.196], [2.145, 6.089, 20.203], [4.586, 7.258, 20.212], [0.933, 2.615, 20.198], [3.366, 3.77, 20.21], [-0.282, 10.738, 20.208], [-3.332, 7.821, 21.974], [-2.104, 5.502, 21.992], [1.553, 10.176, 21.968], [2.777, 7.83, 21.977], [0.32, 6.663, 21.993], [1.519, 4.358, 21.978], [-0.888, 3.195, 22.003], [0.331, 0.879, 21.989], [3.969, 5.518, 21.995], [-0.891, 8.996, 21.997]]}, "structure_relaxed_in_r2scan": {"lattice_angstrom": [[6.077, 5.808, 0.0], [-6.077, 5.808, 0.0], [2.14, -2.666, 38.548]], "species": ["Pd", "Pd", "Cu", "Cu", "Pd", "Cu", "Cu", "Pd", "Pd", "Cu", "Cu", "Cu", "Cu", "Cu", "Cu", "Cu", "Cu", "Cu", "Cu", "Cu", "O", "O", "O", "O", "O", "O", "O", "O", "Ga", "Ga", "Ga", "Ga", "Ga", "Ga", "Ga", "O", "O", "O", "O", "O", "O", "O", "O", "Ga", "Ga", "Ga", "Ga", "Ga", "Ga", "Ga", "Ga", "O", "O", "O", "O", "O", "O", "O", "O", "O", "O", "O", "O", "O", "O", "O", "O", "Ga", "Ga", "Ga", "Ga", "Ga", "Ga", "Ga", "Ga", "O", "O", "O", "O", "O", "O", "O", "O", "Ga", "Ga", "Ga", "Ga", "Ga", "Ga", "Ga", "Ga", "O", "O", "O", "O", "O", "O", "O", "O", "O", "O", "O", "O", "O", "O", "O", "O", "Ga", "Ga", "Ga", "Ga", "Ga", "Ga", "Ga", "Ga", "O", "O", "O", "O", "O", "O", "O", "O", "Ga", "Ga", "Ga", "Ga", "Ga", "Ga", "Ga", "Ga", "O", "O", "O", "O", "O", "O", "O", "O", "O", "O", "O", "O", "O", "O", "O", "O", "Ga", "Ga", "Ga", "Ga", "Ga", "Ga", "Ga", "Ga", "O", "O", "O", "O", "O", "O", "O", "O", "Ga", "Ga", "Ga", "Ga", "Ga", "Ga", "Ga", "O", "O", "O", "O", "O", "O", "O", "O", "Cu", "Cu", "Pd", "Pd", "Pd", "Cu", "Cu", "Pd", "Pd", "Cu", "Cu", "Cu", "Cu", "Cu", "Cu", "Cu", "Cu", "Cu", "Cu", "Cu", "Pd", "Cu", "Pd", "Cu", "Pd", "Cu", "Pd", "Cu", "Pd", "Cu", "Cu", "Cu", "Cu", "Cu", "Cu", "Cu", "Cu", "Cu", "Cu", "Cu", "Pd", "Cu", "Pd", "Cu", "Pd", "Cu", "Pd", "Cu", "Pd", "Cu", "Cu", "Cu", "Cu", "Cu", "Cu", "Cu", "Cu", "Cu", "Cu", "Cu"], "cartesian_positions_angstrom": [[4.93, 5.292, -14.874], [1.152, 6.423, -14.864], [3.658, 7.619, -14.859], [2.427, 4.095, -14.843], [0.005, 2.951, -14.828], [-4.86, 6.419, -14.823], [-1.206, 5.292, -14.816], [-3.644, 4.093, -14.82], [-2.42, 7.624, -14.803], [0.005, 8.763, -14.804], [3.043, 5.863, -13.24], [1.804, 8.08, -13.097], [1.786, 2.296, -13.1], [-1.79, 3.593, -13.105], [-1.779, 9.461, -13.086], [-3.029, 5.852, -13.086], [-0.681, 1.196, -13.067], [0.684, 4.7, -13.059], [-0.642, 7.047, -13.015], [0.662, 10.477, -13.023], [-1.683, 7.034, -11.266], [-4.403, 4.655, -11.251], [1.95, 7.419, -11.213], [4.133, 4.275, -11.192], [-1.007, 1.367, -11.159], [1.01, 4.524, -11.149], [1.668, 1.894, -10.957], [-1.667, 3.997, -10.933], [0.0, 2.946, -10.723], [-2.693, 8.492, -10.656], [-3.383, 3.199, -10.654], [1.505, 5.984, -10.109], [4.572, 5.726, -10.106], [-4.576, 6.031, -10.048], [-1.505, 5.674, -10.04], [3.04, 5.868, -9.056], [-0.001, 5.901, -9.012], [0.001, 0.026, -9.007], [-3.042, 5.868, -9.007], [0.003, 8.728, -8.868], [0.004, 2.911, -8.839], [2.975, 8.738, -8.829], [-2.976, 8.713, -8.826], [-1.544, 2.935, -7.827], [1.548, 2.952, -7.819], [-1.432, 8.752, -7.796], [1.435, 8.764, -7.792], [3.039, 5.77, -7.074], [0.004, 5.774, -7.057], [0.001, 11.558, -7.05], [-3.038, 5.762, -7.043], [-1.516, 4.56, -7.003], [1.526, 4.564, -6.986], [4.549, 4.572, -6.953], [-4.551, 4.567, -6.919], [-4.555, 7.161, -6.882], [4.549, 7.158, -6.882], [1.527, 7.144, -6.862], [-1.523, 7.144, -6.849], [-3.039, 5.97, -5.038], [-0.002, 0.168, -5.042], [0.001, 5.962, -5.045], [3.041, 5.97, -5.042], [-3.038, 8.578, -4.931], [0.0, 2.77, -4.931], [0.0, 8.578, -4.931], [3.038, 8.578, -4.931], [-1.519, 7.369, -4.864], [1.519, 1.561, -4.864], [1.519, 7.369, -4.864], [-1.519, 1.561, -4.864], [-3.038, 4.38, -4.054], [0.0, 10.188, -4.054], [0.0, 4.38, -4.054], [3.038, 4.38, -4.054], [-1.519, 4.423, -3.02], [-4.557, 4.423, -3.02], [1.519, 4.423, -3.02], [4.557, 4.423, -3.02], [-1.519, 7.234, -2.931], [-4.557, 7.234, -2.931], [1.519, 7.234, -2.931], [4.557, 7.234, -2.931], [0.0, 7.276, -1.897], [-3.038, 7.276, -1.897], [3.038, 7.276, -1.897], [0.0, 1.469, -1.897], [-1.519, 4.288, -1.087], [1.519, 10.096, -1.087], [1.519, 4.288, -1.087], [-1.519, 10.096, -1.087], [0.0, 3.079, -1.02], [-3.038, 3.079, -1.02], [3.038, 3.079, -1.02], [0.0, 8.886, -1.02], [0.0, 5.69, -0.913], [-3.038, 5.69, -0.913], [3.038, 5.69, -0.913], [0.0, 11.498, -0.913], [-1.519, 4.504, 0.913], [-4.557, 4.504, 0.913], [1.519, 4.504, 0.913], [4.557, 4.504, 0.913], [-1.519, 7.116, 1.02], [-4.557, 7.116, 1.02], [1.519, 7.116, 1.02], [4.557, 7.116, 1.02], [0.0, 5.907, 1.087], [-3.038, 5.907, 1.087], [3.038, 5.907, 1.087], [0.0, 0.099, 1.087], [-1.519, 2.918, 1.897], [1.519, 8.726, 1.897], [1.519, 2.918, 1.897], [-1.519, 8.726, 1.897], [0.0, 2.961, 2.931], [-3.038, 2.961, 2.931], [3.038, 2.961, 2.931], [0.0, 8.769, 2.931], [0.0, 5.772, 3.02], [-3.038, 5.772, 3.02], [3.038, 5.772, 3.02], [0.0, 11.58, 3.02], [1.519, 5.814, 4.054], [-1.519, 5.814, 4.054], [4.557, 5.814, 4.054], [-4.557, 5.814, 4.054], [0.0, 2.826, 4.864], [3.038, 8.634, 4.864], [-3.038, 8.634, 4.864], [0.0, 8.634, 4.864], [1.519, 1.616, 4.931], [-1.519, 1.616, 4.931], [-1.519, 7.424, 4.931], [1.519, 7.424, 4.931], [1.521, 4.222, 5.026], [-1.518, 4.225, 5.031], [-1.52, 10.031, 5.033], [1.518, 10.031, 5.024], [-3.043, 3.044, 6.857], [0.01, 3.043, 6.861], [-0.0, 8.853, 6.863], [3.035, 3.045, 6.865], [0.006, 11.448, 6.946], [3.027, 5.64, 6.952], [0.0, 5.632, 6.96], [-3.029, 5.631, 6.964], [-4.556, 4.438, 7.032], [1.52, 4.433, 7.052], [4.554, 4.46, 7.059], [-1.514, 4.412, 7.064], [0.031, 7.249, 7.798], [-3.065, 7.252, 7.8], [3.108, 7.252, 7.851], [-0.068, 1.442, 7.851], [-1.516, 7.294, 8.785], [1.544, 7.277, 8.854], [-4.581, 7.271, 8.854], [4.558, 7.288, 8.888], [1.52, 10.13, 8.964], [1.521, 4.324, 8.999], [-1.506, 4.289, 9.037], [4.547, 4.389, 9.038], [-3.051, 4.336, 10.032], [0.016, 10.157, 10.034], [0.02, 4.273, 10.082], [3.02, 4.412, 10.082], [-1.516, 7.254, 10.664], [1.568, 7.302, 10.736], [-4.603, 7.204, 10.735], [-3.013, 6.018, 10.886], [-0.021, 8.487, 10.911], [-0.11, 5.935, 10.96], [-2.923, 8.57, 10.982], [2.683, 5.85, 11.215], [0.357, 2.844, 11.229], [-5.795, 5.721, 11.229], [2.764, 8.785, 11.242], [-2.813, 3.687, 13.045], [-0.19, 10.831, 13.042], [4.575, 7.26, 12.966], [-0.362, 5.052, 13.089], [3.431, 3.654, 13.092], [2.199, 5.992, 13.127], [0.874, 2.714, 13.133], [-3.805, 6.146, 13.112], [0.804, 8.369, 13.117], [-1.501, 7.258, 13.651], [4.009, 5.53, 14.789], [-0.936, 3.18, 14.796], [2.76, 7.813, 14.816], [0.314, 0.892, 14.816], [1.537, 10.164, 14.826], [1.536, 4.353, 14.859], [0.472, 6.633, 14.92], [-3.475, 7.877, 14.923], [-0.832, 9.183, 14.914], [-2.171, 5.335, 14.916], [-3.951, 6.079, 16.632], [-1.5, 7.26, 16.539], [0.949, 8.433, 16.626], [-2.736, 3.731, 16.677], [-0.291, 4.91, 16.619], [2.176, 6.096, 16.659], [4.574, 7.255, 16.614], [0.898, 2.611, 16.656], [3.368, 3.802, 16.616], [-0.269, 10.781, 16.677], [-3.306, 7.847, 18.372], [-2.103, 5.531, 18.378], [1.532, 10.155, 18.42], [2.754, 7.822, 18.422], [0.308, 6.676, 18.377], [1.538, 4.355, 18.399], [-0.904, 3.186, 18.408], [0.319, 0.881, 18.416], [3.98, 5.517, 18.417], [-0.897, 8.986, 18.386], [-3.92, 6.106, 20.164], [-1.5, 7.257, 20.179], [0.918, 8.408, 20.188], [-2.715, 3.775, 20.169], [-0.293, 4.937, 20.174], [2.141, 6.088, 20.177], [4.584, 7.26, 20.197], [0.932, 2.62, 20.17], [3.362, 3.765, 20.185], [-0.284, 10.737, 20.185], [-3.337, 7.822, 21.938], [-2.106, 5.505, 21.953], [1.555, 10.179, 21.923], [2.772, 7.83, 21.933], [0.322, 6.667, 21.954], [1.513, 4.361, 21.938], [-0.888, 3.2, 21.971], [0.332, 0.881, 21.947], [3.959, 5.512, 21.949], [-0.898, 8.995, 21.972]]}}], "notes_on_the_results": {"known_limit": "This design's search didn't favour stoichiometric faces.", "notes": ["the chemical potentials given are in the middle of the range that the two crystals allow; the search could add or remove atoms at those, as if from a reservoir, and the interface energy includes what that gained; had the two crystals been their only source, with pure elements left over, the same cells would give about 2.3 J/m², or less if those elements reacted in turn", "the valence edge is the highest level on the k-mesh, without spin–orbit coupling, so the gap and the hole barrier may be a little over this method's converged values"]}, "run_times": ["structure search with the learned potential PET-MAD (238 atoms): 938 s on 16 vCPUs (Intel Xeon).", "r²SCAN relaxation (238 atoms): 1,230 s on 16 vCPUs (Intel Xeon).", "r²SCAN single point (238 atoms): 847 s on 60 vCPUs (AMD EPYC)."]}